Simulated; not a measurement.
{"formula": "Mo3B", "space_group": "Cmcm", "property": "Bader charges", "method": {"name": "r²SCAN, with Bader's analysis of the density", "program": "our DFT code", "known_error": "In our tests on over 100 crystals, our DFT code's and VASP's mean charges of an element differed by 0.01 e in the median, and by about 0.3 e at most, in perchlorates, where our DFT code's match a calculation with all the electrons."}, "notes": ["Sites are numbered by element in the order of the structure's list, and are given only where an element's atoms differ by 0.05 e or more.", "A Bader charge is not an oxidation state: in a salt it's usually smaller, and in an alloy it also counts how the atoms share the space.", "Our own script averages the atoms' charges, and gives any maximum of the density on a bond between two like atoms of a non-metal or metalloid to those atoms.", "Electrons between the atoms, as in an electride, count as an atom's unless the density has a maximum there."], "values": {"mean_charges_e": {"Mo": 0.36, "B": -1.09}, "charges_of_unlike_sites_e": {"Mo1": 0.41, "Mo2": 0.34}, "mean_basin_volumes_Å3": {"Mo": 14.3, "B": 9.6}}, "structure": {"cell": {"a": 3.143, "b": 9.151, "c": 7.31}, "sites": [["Mo", "4c", 0, 0.058, 0.25], ["Mo", "8f", 0, 0.3548, 0.0566], ["B", "4c", 0, 0.7561, 0.25]], "relaxed_in": "r²SCAN", "starting_structure": "a calculated one from the Alexandria database"}, "ground_state": {"method": "r²SCAN", "program": "our DFT code", "energy_above_hull_meV_per_atom": 79, "magnetic_order": "none"}, "run_times": {"this_property": ["Our DFT code, r²SCAN single point with Bader charges (8 atoms, 800 k-points): 27 s on 4 vCPUs (AMD EPYC)."]}}